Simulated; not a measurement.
{"formula": "Cu2MoO4", "space_group": "Fddd", "property": "point defect", "of": {"defect": "interstitial Mo"}, "method": {"name": "r²SCAN supercell at one k-point, searched from several starting structures in PBEsol, corrected for its size, and set against HSE06's band edges", "program": "VASP 6.6.1, with our DFT code for the band edges and the permittivity, and pydefect 0.10.1 for the correction"}, "notes": ["Charges from +4 to −2 were calculated, in a supercell of 70 atoms whose images lie 9.9 Å apart. There, at one mean-value k-point, away from Γ, VASP relaxed 18 defect structures with PBEsol, and then, with r²SCAN, the best at each charge that the defect held. A relaxation stops, often at its first step in the second functional, once it is predicted to gain under 4 meV more in the first or 8 meV in the second, and that gain is counted. One that runs out of steps may have up to 50 meV left. The size correction (after Kumagai and Oba) uses a static permittivity of 7.4 to 9.7 by axis.", "Each charge's spin was chosen at a k-point that splits degenerate levels, and in PBEsol unless another came close there, so a higher one may be the true one. Only its likeliest places were calculated, so a lower one may have been missed. Only the nearest neighbours are listed, so longer bonds may be left out.", "The remaining notes are on the crystal's structure and ground state.", "r²SCAN binds monovalent Cu in oxides too weakly against divalent Cu and the metal, by about 0.1 eV for each Cu atom in our test against measurement. So it makes Cu₂O unstable against CuO and Cu, though the real one is stable.", "r²SCAN puts Cu's and Ag's filled d levels too high, so such a compound's gap is typically 0.8 to 1.5 eV too narrow, and can close."], "caution": "Some of these results are doubtful; see the notes after them.", "structure": {"origin_choice": 2, "cell": {"a": 8.917, "b": 9.26, "c": 9.949}, "sites": [["Cu", "16g", 0.125, 0.125, 0.4927], ["Mo", "8a", 0.125, 0.125, 0.125], ["O", "32h", -0.0133, 0.267, 0.4833]], "relaxed_in": "r²SCAN", "starting_structure": "a calculated one from the Open Quantum Materials Database"}, "values": {"stable_charges": null, "transition_levels": null, "formation_energy_with_fermi_level_at_valence_band_top_eV": null, "formation_energy_with_fermi_level_in_mid_gap_eV": null}, "ground_state": {"method": "r²SCAN", "program": "our DFT code", "energy_above_hull_meV_per_atom": 52, "magnetic_order": "none"}, "notes_on_the_results": {"notes": ["The band edges are HSE06's, by our DFT code, 2.5 eV apart. Aligned by the mean electrostatic potential, HSE06's valence-band top lies 0.66 eV below r²SCAN's, and its conduction-band bottom 0.26 eV above r²SCAN's, whose gap is 1.62 eV with the supercell's settings. Unless it is said below, a deep level stays put while those edges move, so its depth changes by that edge's shift.", "The defect's levels aren't settled, since at a charge of +3, +2, −1 and −2 the whole cell rearranged. Started from the same rearrangement, the perfect supercell gains nothing that matters in PBEsol, so the rearrangement is the defect's own, and reaches too far for this cell.", "The study goes on without counting those runs of the defect, so none of the numbers below is settled. That leaves no calculated state at a charge of −1 and −2, though one there may be stable. It may lie far lower, so any formation energy below may be far too high, and any charge beyond those that were calculated is a guess. As the Fermi level rises through the gap, the defect's charge goes from +2 to +1, then 0. (+2/+1) lies 0.90 eV above the valence-band top and 1.64 eV below the conduction-band bottom. (+1/0) lies 1.15 eV above the valence-band top and 1.39 eV below the conduction-band bottom.", "At a charge of +2, with two unpaired electrons and 76% of the atoms' spin on one Mo, it has 4 O at 2.05 Å. At a charge of +1, with one unpaired electron and 74% of the atoms' spin on one Mo, it has 4 O at 2.02 to 2.11 Å. At a charge of 0, with two unpaired electrons and 74% of the atoms' spin on one Mo, it has 3 O at 1.94 to 2.19 Å, and one O atom has moved 0.9 Å away from it.", "Formation energy, not settled: 6.51 eV with the Fermi level in mid-gap (4.46 eV at the valence-band top and 6.51 eV at the conduction-band bottom), under the conditions of growth that favour the defect most, with a chemical potential, counted from the element at 0 K, of −3.58 eV for Mo, in equilibrium with elemental Cu, solid CuMoO₄ from the Materials Project and solid Mo₄O₁₁ from OQMD. Under the conditions that favour it least, it costs 0.15 eV more. These energies put the crystal 52 meV per atom above its competing phases of other formulas, so it is taken as level with them, which narrows the chemical potentials' range or fixes them.", "At a charge of +1 the defect can capture an electron from the conduction-band bottom, which frees 1.39 eV. Its luminescence isn't settled, since its levels aren't, so these numbers are only for information. The atoms then move, by 12.6 amu^½ Å in mass-weighted distance, and give 0.78 eV to phonons, so the emission peaks at 0.61 eV. Of that relaxation, 0.08 eV is the correction for the cell's size, mostly for the ions' polarisation beyond it. The motion and its forces are only those within the cell. By the forces that set off that motion, the phonons' mean energy is 25 meV, and so the Huang–Rhys factor is 31. That makes the band 0.33 eV wide at half its height in the cold, and 0.49 eV at 300 K. The two states' parabolas cross 0.12 eV up, which is the classical barrier to capture without light. Any error in HSE06's gap passes into these energies.", "At a charge of +3, +2, −1 and −2 at least one starting structure didn't settle, or rearranged the whole cell, and is left out. Where Mo has a partly filled d or f shell, its levels are less sure, since r²SCAN misplaces such a shell.", "These further numbers aren't settled. States at a charge of +3, +2, −1 and −2 aren't counted, since the whole cell rearranged. If they are counted, then by r²SCAN's own states, at +4, +3, +2, +1, 0, −1 and −2, (+3/+2) lies 0.01 eV above the valence-band top, (+2/+1) lies 0.96 eV above the valence-band top, (0/−2) lies 0.77 eV below the conduction-band bottom and the uncounted state at a charge of −1 misses being stable by 0.70 eV.", "The remaining notes are on the crystal's structure and ground state.", "The crystal's relaxation moved far from the starting structure."], "on_the_method": {"known_error": "This sort of defect wasn't checked systematically, but donors' levels deeper than 0.1 eV were 0.4 eV from measured ones on average, and anion vacancies' 0.6 eV; formation energies were 0.5 eV off for Schottky and Frenkel pairs, nearly all in halides, and a like calculation of neutral oxygen vacancies was 0.8 eV off."}}, "run_times": {"this_property": ["Our DFT code, r²SCAN single point (14 atoms, 4×4×4 k-mesh): 17 s on 4 vCPUs (Intel Xeon Platinum 8259CL).", "Our DFT code, HSE06 single point with band energies (14 atoms, 4×4×4 k-mesh, bands at 2 k-points): 68 s on 16 vCPUs (AMD EPYC).", "Our DFT code, r²SCAN single point with band energies (14 atoms, 5×5×5 k-mesh, bands at 4 k-points): 36 s on 4 vCPUs (AMD EPYC 7R43).", "Our DFT code, r²SCAN DFPT Γ-point phonons, permittivity and Born charges with their ground state (14 atoms, 75 k-points, further k-points of its own for the field's response): 2.5 min on 4 vCPUs (Intel Xeon 6975P-C).", "pydefect, finite-size charge corrections, 25 runs: 2 to 3 s each on 4 vCPUs (AMD EPYC), summing to 57 s.", "Its runs, timed or not, include those on the perfect crystal, and any on an element, but not those behind its hull of competing phases."]}}